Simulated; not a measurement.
{"formula": "SrF3", "space_group": "P2_1/m", "property": "orbital make-up of the electronic states", "method": {"name": "r²SCAN, with Löwdin's projections of the states", "program": "our DFT code", "known_error": "In our tests on 61 crystals, our DFT code and VASP agreed within 0.05 eV on a centre and 1 point on a share nine times in ten, but another choice of orbitals often changes a share by 10 to 60% of itself, and typically moves a centre by 0.1 eV, or by 0.3 for an early metal's d and 0.7 for a metal's p."}, "notes": ["Our DFT code projects the states on free atoms' orbitals, made orthogonal by Löwdin's method, and our own script averages over energy, so counts and shares are approximate.", "A shell's centre is the mean energy of the middle 80% of its filled states, over all its element's atoms, and its marks are the means around their 10% and 90% points. Its count includes its share of the bonds, so a formally empty shell has one too.", "What a shell has below the lowest energy that is counted, as in the 2s bands of N, O and F, is left out, so its count can be short.", "Energies are from the valence-band top, and states are counted down to −12 eV. A shell may have gaps between its marks, so its centre is a mean and needn't be a level. Weight in a distant band can pull a mark far out, and the centre too.", "The shares of the highest filled and the lowest empty state are means over any states that are degenerate with them. Those within 0.3 eV can differ, since a flatter band nearby can outweigh that state.", "The rest of the states lies in shells that aren't named, such as most elements' outer s, or in no orbital, as between the atoms. Most metals' empty p shells aren't projected on, so their neighbours' counts and shares take in part of that weight.", "The empty d shell of Sr is projected on for the shares, and not for the counts.", "The d shell of Sr is wide enough to take in part of the neighbours' states, so its weight in the filled states can be too high.", "The remaining notes are on the crystal's structure and ground state.", "Where the moments lie on non-metals, the gap in r²SCAN can be far narrower than a hybrid functional's.", "r²SCAN can choose the wrong magnetic order, or give one to a crystal that really has none."], "caution": "The crystal's structure or ground state is in some doubt; see the notes after the results.", "structure": {"cell": {"a": 4.307, "b": 4.158, "c": 6.255, "beta": 94.63}, "sites": [["Sr", "2e", 0.2259, 0.25, 0.2834], ["F", "2e", 0.0874, 0.25, 0.8717], ["F", "2e", 0.5362, 0.25, 0.8744], ["F", "2e", 0.747, 0.25, 0.4673]], "relaxed_in": "r²SCAN", "starting_structure": "a calculated one from the Materials Project"}, "values": {"filled_shells": {"F 2p": {"electrons_per_atom": 5.5, "centre_eV": -1.18, "lower_mark_eV": -2.9, "upper_mark_eV": -0.2}}, "shares_within_0.3_eV_of_the_valence_band_top_percent": {"F 2p": 97, "Sr 4d": 1, "the rest": 1}, "shares_within_0.3_eV_of_the_conduction_band_bottom_percent": {"F 2p": 97, "Sr 4d": 1, "the rest": 2}, "shares_of_the_highest_filled_state_percent": {"F 2p": 97, "Sr 4d": 1, "the rest": 2}, "shares_of_the_lowest_empty_state_percent": {"F 2p": 96, "Sr 4d": 1, "the rest": 3}}, "ground_state": {"method": "r²SCAN", "program": "our DFT code", "energy_above_hull_meV_per_atom": 48, "magnetic_order": "antiferromagnetic"}, "notes_on_the_results": {"notes": ["The remaining notes are on the crystal's structure and ground state.", "Learned potentials relaxed some other structures of this formula and put them higher, and DFT didn't calculate them, so one may still be lower."]}, "run_times": {"this_property": ["Our DFT code, r²SCAN single point with density of states, 2 runs (16 atoms, 72 k-points, 819-point k-mesh for the density of states, spin-polarised): 28 s each on 16 vCPUs (AMD EPYC).", "Of these, the runs added for the analysis of the shells (methods run: r²SCAN) used 7.5 vCPU-minutes.", "Of these, the runs added for the analysis of the band edges (methods run: r²SCAN) used 7.5 vCPU-minutes.", "A calculation may also rest on runs that weren't added for it."]}}